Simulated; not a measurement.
{"formula": "NbSe2", "space_group": "P6_3/mmc", "property": "band gap", "method": {"name": "HSE06, without phonons or spin–orbit coupling", "program": "dft", "known_error": "In our tests HSE06 left no gap in two magnets that are measured to have one of about 1 eV or more."}, "notes": ["The calculation keeps the crystal's symmetry, so it could miss a gap that needs orbitals or charges to order, or atoms to pair.", "Spin–orbit coupling, which is left out, can open a gap in a partly filled 4d or 5d shell.", "An atomic sphere holds only a third to three quarters of a 4d or 5d ion's spin.", "The remaining notes are on the crystal's structure and ground state.", "r²SCAN+rVV10 can give a metal moments that are too large, or that the real one lacks, and can choose the wrong order."], "caution": "The crystal's structure or ground state is in some doubt; see the notes after the results.", "structure": {"cell": {"a": 3.481, "c": 25.187}, "sites": [["Nb", "2a", 0, 0, 0], ["Nb", "2b", 0, 0, 0.25], ["Se", "4f", "1/3", "2/3", 0.0655], ["Se", "4f", "1/3", "2/3", 0.6842]], "relaxed_in": "r²SCAN+rVV10", "starting_structure": "a calculated one from the Materials Project"}, "values": {"band_gap_eV": 0.0, "sizes_of_the_largest_moments_within_atomic_spheres_μB": {"Nb": 0.58}}, "measured": ["Measured on NbSe2 (trigonal prismatic polymorph): band gap 0 eV (a metal, no gap).", "Measured on NbSe2 (P-6m2): band gap 0 eV (a metal, no gap)."], "ground_state": {"method": "r²SCAN+rVV10", "program": "dft", "energy_above_hull_meV_per_atom": 21, "band_gap_eV": 0.0, "magnetic_order": "antiferromagnetic"}, "notes_on_the_results": {"notes": ["The remaining notes are on the crystal's structure and ground state.", "The crystal lies 21 meV per atom above another structure of this formula, a measured one (COD 1539310) in space group P6_3/mmc too but with its atoms arranged differently.", "In its magnetic order, a distortion shifts atoms by up to 0.01 Å, which is averaged out in the structure that is given."]}, "run_times": {"this_property": ["HSE06 single point with band energies, 2 runs (48 atoms, 10 k-points, bands at 3 k-points, spin-polarised): 92 min to 2.0 h each on 32 vCPUs (AMD EPYC).", "PBEsol+U single point, 6 runs (48 atoms, 6 k-points, spin-polarised): 36 to 66 s each on 4 vCPUs (AMD EPYC), summing to 4.7 min.", "PBEsol+U search for the lowest filling of the orbitals (48 atoms, 6 k-points, spin-polarised, light settings): 9.2 min on 16 vCPUs (AMD EPYC).", "Together these used 116 vCPU-hours."]}}